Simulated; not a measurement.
{"material": "P-6m2 WC(10-10) on Fm-3m Fe₃Al(100)", "family": "joints between two conductors", "design": {"substrate": "Fe3Al", "film": "WC", "fit": 1}, "method": "One abrupt interface between two stoichiometric slabs in vacuum, at 0 K, with the film strained to the substrate. Indices are on the axes of each space group's standard setting. Each crystal was relaxed beforehand in r²SCAN+rVV10 in VASP. The learned potential PET-MAD ranked its faces and endings, and with D3 chose the arrangement, and but for magnetic metals and some other magnets set the film's thinning and inner displacements and each slab's far face, which DFT holds as they are. r²SCAN+rVV10 in our DFT code (PAW, 480 eV, dipole correction) relaxed up to 6 Å on each side of the interface, and the same atoms of each slab alone, for up to three pairs of endings. The values are those of the pair with the highest work of separation less the cost of its two cuts, which is the potential's less what the bare slabs gain in DFT.", "check_against_measurements": {"summary": "The works were compared with published values for 30 pairs. The 6 pairs of solid elements, whose values rest on estimated surface energies, were 0.27 J/m² off (root mean square), but the 24 of a metal on a carbide, nitride or boride, mostly measured as liquid drops and then raised by 28% (the median by which the solid metals' calculated surface energies exceed their liquids' measured surface tensions), were 1.3 J/m² too high on average, and their differences hardly beat predicting none (1.15 against 1.26 J/m²). The work functions of 41 faces, nearly all of elements, were 0.31 eV off, and 0.11 eV too low on average. Works between other compounds, and the distance, are unchecked. About a fifth of the library was added after this comparison: most of its magnets, ordered alloys and semimetals, every crystal of over 24 atoms, and those with Pr, Nd or a noble gas.", "properties": {"work of separation": {"bar": "missed, with an error in a change of 1.18 J/m², against a bar of 0.45 and 1.44 for predicting no change", "least_change_taken_as_resolved": "1.45 J/m²"}, "contact potential": {"bar": "missed, with an error in a change of 0.41 eV, against a bar of 0.30 and 0.82 for predicting no change", "least_change_taken_as_resolved": "0.45 eV"}}}, "warnings": ["r²SCAN often makes a magnetic metal's moments too large, as it may Fe₃Al's.", "Nothing tests how far the two crystals would react in time, or whether this interface could be grown. Other faces, endings or oxygen contents can give very different values."], "substrate": {"formula": "Fe3Al", "space_group": "Fm-3m", "lattice_lengths_A": [5.755, 5.755, 5.755], "face": "(100)", "cells_in_the_ending": 1, "outer_planes_before_relaxing": "Fe₂, FeAl at 1.4 Å, Fe₂ at 2.9 Å", "on_the_relaxed_bare_face": "each element's outermost atom lies at a depth of 0.0 Å for Fe and 1.5 Å for Al", "bare_work_function_eV": 4.05}, "film": {"formula": "WC", "space_group": "P-6m2", "lattice_lengths_A": [2.905, 2.905, 2.833], "face": "(10-10)", "cells_in_the_ending": 1, "outer_planes_before_relaxing": "C, W at 0.8 Å, C at 2.5 Å", "on_the_relaxed_bare_face": "each element's outermost atom lies at a depth of 0.0 Å for C and 0.6 Å for W", "note": "The lattice lengths are the unstrained crystal's, and the bare levels the strained film's.", "bare_work_function_eV": 5.45}, "fit": "2 cells of WC(10-10) on 1 of Fe₃Al(100), with [1-21-3] along [011], in 16.6 Å² and 36 atoms; the film is strained by +1.6% and −0.9% in the plane and −0.2% along its normal", "values": {"work_of_separation_J_per_m2": 5.5, "shortest_distance_across_A": 2.04, "contact_potential_eV": 1.39}, "standard_errors": {}, "definitions": {"work_of_separation_J_per_m2": "The energy to part the interface into two relaxed slabs, with the film still strained.", "shortest_distance_across_A": "The shortest distance between an atom of the substrate and one of the film.", "contact_potential_eV": "The film's work function less the substrate's, on the bare faces that join."}, "search": ["the learned potential PET-MAD, with D3's dispersion, relaxed 32 placings of 2 pairs of endings, and has a work of separation of 7.80 J/m² for this one", "Fe₃Al ends, before relaxing and in one cell of its face, in Fe₂, FeAl at 1.4 Å, Fe₂ at 2.9 Å", "WC ends, before relaxing and in one cell of its face, in C, W at 0.8 Å, C at 2.5 Å", "the potential has no spin, and was given Cr in place of Fe", "in the search, magnetic Fe₃Al kept its bulk's structure throughout"], "other_endings": [], "bonding": "shortest distance across 2.04 Å (C–Fe, the film's atom first); contacts within 1.17 times their covalent radii and 0.7 Å of both atoms' shortest: C–Fe 24.2 per nm² at 2.04 Å, W–Fe 24.2 per nm² at 2.68 Å", "magnetism": ["bulk Fe₃Al is ferromagnetic, with 2.6 µB on Fe and 7.3 µB for each formula unit, which came lowest from 10 collinear starts in VASP's r²SCAN before it was relaxed, by 131 meV for each magnetic atom; longer and non-collinear orders weren't tried, and the real crystal's may differ", "in our DFT code's spheres, which differ from VASP's, its magnetic atoms nearest the interface have 2.4 µB on Fe, against 3.1 µB on Fe at the bare face; inside the slab they have 2.6 µB on Fe", "with spins started as in the bulk, the joined cell has 29.2 µB, and its parts 31.3"], "moments_of_the_structures_atoms_bohr_magnetons": [3.0, -0.1, 2.54, 2.54, 2.6, -0.11, 2.6, 2.6, 2.59, -0.11, 2.54, 2.54, 2.71, -0.12, 2.36, 2.36, -0.0, -0.0, 0.0, -0.0, 0.0, -0.0, 0.01, -0.01, -0.03, -0.04, -0.0, -0.0, 0.0, -0.0, 0.0, -0.0, 0.01, -0.01, -0.03, -0.04], "structure": {"cell_A": [[4.069, 0.0, 0.0], [0.0, 4.069, 0.0], [0.0, 0.0, 35.84]], "symbols": "Fe Al Fe Fe Fe Al Fe Fe Fe Al Fe Fe Fe Al Fe Fe W C W C W C W C W C W C W C W C W C W C", "substrate_atoms": 16, "positions_from_the_learned_potential_A": [[0.0, 0.0, 6.74], [2.03, 2.03, 6.74], [2.03, -0.0, 8.18], [-0.0, 2.03, 8.18], [2.03, 2.03, 9.62], [0.0, -0.0, 9.62], [-0.0, 2.03, 11.06], [2.03, -0.0, 11.06], [0.0, 0.0, 12.5], [2.03, 2.03, 12.5], [2.03, -0.0, 13.93], [0.0, 2.03, 13.93], [2.03, 2.03, 15.37], [0.0, 0.0, 15.37], [-0.0, 2.03, 16.81], [2.03, -0.0, 16.81], [1.01, 1.02, 29.1], [1.01, 3.06, 28.38], [2.03, 0.01, 26.67], [4.06, 0.0, 25.82], [1.01, 1.02, 24.15], [1.01, 3.05, 23.31], [2.03, 0.0, 21.64], [4.06, 0.0, 20.8], [1.01, 1.02, 19.11], [1.01, 3.06, 18.26], [3.04, 3.06, 29.1], [3.04, 1.02, 28.38], [4.06, 2.04, 26.67], [2.02, 2.04, 25.82], [3.04, 3.06, 24.15], [3.05, 1.02, 23.31], [4.06, 2.04, 21.64], [2.03, 2.04, 20.8], [3.05, 3.05, 19.11], [3.05, 1.01, 18.26]], "relaxed_positions_A": [[0.0, 0.0, 6.74], [2.03, 2.03, 6.74], [2.03, 0.0, 8.18], [0.0, 2.03, 8.18], [2.03, 2.03, 9.62], [0.0, 0.0, 9.62], [0.0, 2.03, 11.06], [2.03, 0.0, 11.06], [0.0, -0.0, 12.49], [2.03, 2.03, 12.49], [2.03, -0.0, 13.92], [0.0, 2.03, 13.92], [2.03, 2.03, 15.31], [0.0, -0.0, 15.36], [-0.0, 2.03, 16.91], [2.03, -0.0, 16.91], [1.01, 1.02, 29.15], [1.01, 3.05, 28.43], [2.03, 0.0, 26.72], [4.06, 0.0, 25.87], [1.02, 1.02, 24.2], [1.02, 3.05, 23.36], [2.03, 0.0, 21.69], [4.07, 0.0, 20.85], [1.02, 1.02, 19.18], [1.02, 3.05, 18.36], [3.05, 3.06, 29.15], [3.05, 1.02, 28.43], [4.07, 2.04, 26.72], [2.03, 2.03, 25.87], [3.05, 3.05, 24.2], [3.05, 1.02, 23.36], [4.07, 2.03, 21.69], [2.03, 2.03, 20.85], [3.05, 3.05, 19.18], [3.05, 1.02, 18.36]], "largest_force_eV_per_A": 0.042}, "run_times": ["structure search with the learned potential PET-MAD and D3 (36 atoms): 68 s on 16 vCPUs (AMD EPYC).", "r²SCAN+rVV10 relaxation of a slab in our DFT code (36 atoms): 1,823 s on 16 vCPUs (Intel Xeon).", "r²SCAN+rVV10 single point of a slab in our DFT code, 3 runs (16 to 36 atoms): 17 to 92 s each on 16 vCPUs (AMD EPYC, Intel Xeon).", "r²SCAN+rVV10 relaxation of a slab in our DFT code, 2 runs (16 to 20 atoms): 46 to 52 s each on 16 vCPUs (AMD EPYC, Intel Xeon)."]}